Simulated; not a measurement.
{"formula": "Rb2WS4", "space_group": "Pnma", "property": "electric field gradients and quadrupole couplings", "method": {"name": "r²SCAN+rVV10", "program": "dft", "known_error": "In our tests on 74 crystals, 83 quadrupole couplings of various elements lay typically 10% from the measured ones, and within 25% four times in five, though small ones can be far off."}, "notes": ["The gradients are for atoms at rest. Vzz is the tensor's principal value of largest size. A coupling is the size of eQVzz/h, for the isotope's tabulated quadrupole moment Q (Stone, IAEA, INDC(NDS)-0833, 2021). A site's number counts its element's sites in the structure's order.", "Spin–orbit coupling is left out, which can move the gradients at and beside W. In our tests it moved some heavy elements' by next to nothing, and Bi's in Bi₂Se₃ by over half.", "We haven't compared a gradient at W with measurement, so the known error doesn't cover it.", "The remaining notes are on the crystal's structure and ground state.", "The gap in r²SCAN+rVV10 is typically 20 to 30% too narrow, by our tests."], "caution": "Some of these results are doubtful; see the notes after them.", "values": {"sites": {"Rb1": {"Vzz_1e21_V_per_m2": -2.73, "asymmetry": 0.19, "Vzz_axis": "towards a neighbouring S", "isotope": "87Rb", "quadrupole_coupling_size_MHz": 8.82, "highest_NQR_line_MHz": 4.44}, "Rb2": {"Vzz_1e21_V_per_m2": -0.79, "asymmetry": 0.98, "isotope": "87Rb", "quadrupole_coupling_size_MHz": 2.54, "highest_NQR_line_MHz": 1.46}, "W": {"Vzz_1e21_V_per_m2": 2.8, "asymmetry": 0.5}, "S1": {"Vzz_1e21_V_per_m2": 0.95, "asymmetry": 0.16, "isotope": "33S", "quadrupole_coupling_size_MHz": 1.59, "highest_NQR_line_MHz": 0.798}, "S2": {"Vzz_1e21_V_per_m2": 0.99, "asymmetry": 0.1, "isotope": "33S", "quadrupole_coupling_size_MHz": 1.67, "highest_NQR_line_MHz": 0.835}, "S3": {"Vzz_1e21_V_per_m2": 0.29, "asymmetry": 0.95, "isotope": "33S", "quadrupole_coupling_size_MHz": 0.482, "highest_NQR_line_MHz": 0.275}}}, "structure": {"cell": {"a": 9.624, "b": 6.993, "c": 12.384}, "sites": [["Rb", "4c", 0.0412, 0.25, 0.1664], ["Rb", "4c", 0.3404, 0.25, 0.8908], ["W", "4c", 0.2517, 0.25, 0.5727], ["S", "4c", 0.213, 0.25, 0.3984], ["S", "4c", 0.4764, 0.25, 0.6075], ["S", "8d", 0.1549, 0.503, 0.6438]], "relaxed_in": "r²SCAN+rVV10", "starting_structure": "a measured one from the Crystallography Open Database"}, "ground_state": {"method": "r²SCAN+rVV10", "program": "dft", "energy_above_hull_meV_per_atom": 0, "magnetic_order": "none"}, "notes_on_the_results": {"notes": ["Where the asymmetry is near 1, Vzz's sign and axis say little."]}, "run_times": {"this_property": ["r²SCAN+rVV10 single point with electric field gradients (28 atoms, 48 k-points): 18 s on 16 vCPUs (AMD EPYC)."]}}